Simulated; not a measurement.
{"formula": "FeSnSbO6", "space_group": "P4_2nm", "property": "phonon spectrum", "method": {"name": "harmonic phonons by finite displacements in r²SCAN+U", "program": "The DFT code for the forces and phonopy 4.13 for the interpolation, with our own scripts for the force constants and sums", "known_error": "In our tests of r²SCAN on magnetic insulators, mostly with a U, the highest optical frequency at Γ, without any longitudinal shift, was typically 1% from the measured one and at worst 35% (17 crystals), and the entropy, which lacks the spins' part, up to 22% too low (4)."}, "notes": ["The force constants are from frozen waves at 10 distinct wavevectors, on a superlattice that is at least 13 Å across.", "Its magnetic state has less symmetry than its space group, as has any distortion that comes with it, which can split modes, and where it makes two kinds of one named point, the softer is listed.", "The LO–TO splitting is from Born charges and ε∞ found by perturbation theory with PBEsol+U, on the crystal as relaxed in PBEsol+U, with a U of 3.5 eV on Fe, so the longitudinal modes and the highest frequency are less sure than the rest.", "The sums over the modes are given whether or not the crystal survives to each temperature, and leave out anharmonicity, thermal expansion and the spins' part.", "An instability between the calculated wavevectors could be missed, as could a weak one to a uniform strain.", "The Debye temperature is that of a Debye spectrum with the same mean frequency, and can lie far from the usual one, which rests on the sound waves.", "The dispersion's lines are in the reciprocal axes of the conventional cell, and run from Γ up to the wave that doubles the primitive cell. A point with * is interpolated, which is least sure for the lowest branches, and can make a real mode imaginary. At ζ = 0 the longitudinal modes have their shift for that direction. The moments make some equivalent directions unlike. Each line is only one of those, and its indices don't say which.", "The values leave out spin–orbit coupling.", "The remaining notes are on the crystal's structure and ground state.", "In our tests on oxides, the gap in r²SCAN with a U missed measured ones by 0.5 eV on average, and was about as often too wide as too narrow.", "r²SCAN+U can choose the wrong magnetic order, or give one to a crystal that really has none."], "structure": {"cell": {"a": 4.686, "c": 9.366}, "sites": [["Fe", "2a", 0, 0, 0], ["Sn", "2a", 0, 0, 0.3321], ["Sb", "2a", 0, 0, 0.666], ["O", "4c", 0.19, 0.19, 0.8298], ["O", "4c", 0.1994, 0.1994, 0.1641], ["O", "4c", 0.195, 0.195, 0.5045]], "relaxed_in": "r²SCAN+U (U = 2.5 eV on Fe)", "starting_structure": "a guess, made by putting other elements into another crystal's structure, and relaxing or resizing it with learned potentials"}, "values": {"has_imaginary_modes": false, "highest_frequency_cm-1": 776, "optical_frequencies_at_gamma_cm-1": [112, 112, 127, 134, 134, 160, 203, 215, 215, 237, 237, 243, 247, 265, 265, 274, 274, 280, 280, 290, 290, 311, 314, 314, 329, 364, 392, 441, 449, 449, 481, 481, 520, 520, 537, 558, 561, 561, 586, 602, 610, 610, 621, 621, 630, 637, 657, 705, 720, 750, 774], "frequencies_at_zone_boundary_cm-1": {"Z": [68, 68, 70, 70, 141, 141, 150, 150, 156, 156, 200, 200, 223, 223, 245, 245, 264, 264, 277, 277, 288, 288, 291, 291, 306, 306, 331, 331, 383, 383, 459, 459, 471, 471, 520, 520, 547, 547, 561, 561, 590, 590, 609, 609, 621, 621, 631, 631, 671, 671, 713, 713, 766, 766], "M": [92, 92, 112, 112, 129, 129, 133, 133, 190, 190, 217, 217, 241, 241, 253, 253, 262, 262, 279, 279, 282, 282, 288, 288, 312, 312, 321, 321, 381, 381, 455, 455, 474, 474, 497, 497, 508, 508, 534, 534, 543, 543, 570, 570, 607, 607, 625, 625, 716, 716, 736, 736, 760, 760], "A": [99, 99, 104, 104, 125, 125, 175, 181, 204, 204, 211, 218, 228, 228, 234, 234, 251, 256, 260, 264, 266, 266, 281, 282, 338, 339, 342, 342, 367, 367, 468, 468, 476, 479, 489, 489, 499, 512, 534, 534, 540, 546, 571, 571, 605, 605, 625, 625, 713, 714, 739, 740, 757, 759], "X": [119, 119, 144, 144, 159, 159, 163, 163, 168, 168, 181, 181, 217, 217, 237, 237, 253, 253, 268, 269, 294, 294, 307, 307, 312, 313, 341, 341, 372, 372, 429, 429, 475, 475, 500, 500, 503, 504, 517, 517, 553, 553, 607, 607, 637, 637, 653, 653, 702, 702, 727, 727, 769, 769], "R": [132, 132, 139, 139, 158, 158, 165, 165, 170, 170, 194, 194, 222, 222, 236, 236, 254, 254, 266, 266, 270, 270, 278, 278, 338, 338, 348, 348, 364, 364, 441, 441, 470, 470, 492, 492, 509, 509, 525, 525, 547, 547, 614, 614, 633, 633, 650, 650, 698, 698, 744, 744, 757, 757]}, "dispersion_cm-1": {"(ζ, 0, 0)": {"ζ = 0": [0, 0, 0, 112, 112, 127, 134, 134, 160, 203, 215, 217, 237, 243, 244, 247, 265, 274, 274, 280, 280, 290, 290, 300, 311, 314, 329, 364, 366, 392, 441, 449, 449, 481, 484, 520, 534, 537, 558, 561, 569, 586, 602, 610, 611, 621, 630, 637, 657, 705, 720, 736, 750, 774], "ζ = 1/4*": [69, 96, 112, 116, 129, 133, 145, 153, 156, 194, 196, 205, 214, 228, 243, 257, 261, 272, 274, 275, 286, 288, 296, 308, 316, 317, 323, 355, 365, 386, 430, 441, 472, 479, 482, 501, 519, 527, 534, 543, 554, 568, 597, 602, 621, 633, 651, 656, 686, 696, 716, 742, 755, 774], "ζ = 1/2": [119, 119, 144, 144, 159, 159, 163, 163, 168, 168, 181, 181, 217, 217, 237, 237, 253, 253, 268, 269, 294, 294, 307, 307, 312, 313, 341, 341, 372, 372, 429, 429, 475, 475, 500, 500, 503, 504, 517, 517, 553, 553, 607, 607, 637, 637, 653, 653, 702, 702, 727, 727, 769, 769]}, "(ζ, ζ, 0)": {"ζ = 0": [0, 0, 0, 112, 112, 127, 134, 134, 160, 203, 215, 217, 237, 243, 244, 247, 265, 274, 274, 280, 280, 290, 290, 300, 311, 314, 329, 364, 366, 392, 441, 449, 449, 481, 484, 520, 534, 537, 558, 561, 569, 586, 602, 610, 611, 621, 630, 637, 657, 705, 720, 736, 750, 774], "ζ = 1/4": [64, 91, 109, 131, 140, 148, 159, 166, 171, 179, 192, 196, 222, 224, 240, 247, 268, 268, 269, 277, 280, 286, 304, 306, 310, 313, 331, 344, 368, 386, 427, 452, 468, 469, 490, 495, 511, 521, 527, 543, 551, 565, 584, 608, 615, 622, 638, 658, 690, 710, 719, 742, 756, 775], "ζ = 1/2": [92, 92, 112, 112, 129, 129, 133, 133, 190, 190, 217, 217, 241, 241, 253, 253, 262, 262, 279, 279, 282, 282, 288, 288, 312, 312, 321, 321, 381, 381, 455, 455, 474, 474, 497, 497, 508, 508, 534, 534, 543, 543, 570, 570, 607, 607, 625, 625, 716, 716, 736, 736, 760, 760]}, "(0, 0, ζ)": {"ζ = 0": [0, 0, 0, 112, 112, 127, 134, 134, 160, 203, 215, 215, 237, 237, 243, 247, 265, 265, 274, 274, 280, 280, 290, 290, 314, 314, 319, 329, 364, 392, 449, 449, 481, 481, 520, 520, 537, 556, 561, 561, 580, 602, 610, 610, 621, 621, 629, 637, 657, 663, 705, 723, 751, 774], "ζ = 1/4*": [36, 36, 73, 96, 96, 135, 143, 143, 172, 184, 207, 207, 215, 242, 242, 262, 263, 265, 265, 276, 276, 283, 283, 311, 311, 312, 316, 331, 372, 390, 453, 453, 477, 477, 520, 520, 540, 553, 561, 561, 584, 598, 609, 609, 621, 621, 629, 635, 664, 668, 708, 718, 757, 772], "ζ = 1/2": [68, 68, 70, 70, 141, 141, 150, 150, 156, 156, 200, 200, 223, 223, 245, 245, 264, 264, 277, 277, 288, 288, 291, 291, 306, 306, 331, 331, 383, 383, 459, 459, 471, 471, 520, 520, 547, 547, 561, 561, 590, 590, 609, 609, 621, 621, 631, 631, 671, 671, 713, 713, 766, 766]}}, "density_of_states": {"bin_width_cm-1": 40, "percent_of_modes": [0, 1, 4, 8, 8, 6, 12, 8, 5, 4, 1, 6, 7, 7, 3, 7, 2, 4, 4, 2]}, "mean_frequency_cm-1": 392, "mean_frequency_by_element_cm-1": {"Fe": 249, "Sn": 212, "Sb": 240, "O": 470}, "debye_temperature_of_the_mean_frequency_K": 751, "widest_gap_cm-1": 35, "branch_groups": [{"branches": 30, "range_cm-1": [0, 392], "kinetic_energy_percent": {"O": 44, "Fe": 19, "Sn": 19, "Sb": 18}}, {"branches": 24, "range_cm-1": [427, 776], "kinetic_energy_percent": {"O": 95}}], "zero_point_energy_meV_per_atom": 72.8, "vibrational_free_energy_meV_per_atom": {"50 K": 73, "100 K": 72, "200 K": 65, "298 K": 51, "600 K": -26, "1000 K": -184}, "vibrational_entropy_J_per_K_mol_atoms": {"50 K": 0.6, "100 K": 3.3, "200 K": 10.3, "298 K": 16.8, "600 K": 31.4, "1000 K": 43.5}, "isochoric_heat_capacity_J_per_K_mol_atoms": {"50 K": 1.8, "100 K": 6.5, "200 K": 14.0, "298 K": 18.3, "600 K": 22.8, "1000 K": 24.1}, "isochoric_specific_heat_at_298_K_J_per_g_K": 0.42, "mean_on_site_force_constant_N_per_m": {"Fe": 239, "Sn": 418, "Sb": 559, "O": 240}, "rms_displacement_along_one_axis_at_298_K_Å": {"Fe": 0.062, "Sn": 0.054, "Sb": 0.051, "O": 0.072}, "rms_displacement_along_one_axis_at_0_K_Å": {"Fe": 0.038, "Sn": 0.029, "Sb": 0.028, "O": 0.053}, "rms_displacement_by_axis_at_298_K_Å": {"Fe": {"c": 0.054, "perpendicular to c": 0.066}, "Sn": {"c": 0.048, "perpendicular to c": 0.057}, "Sb": {"c": 0.046, "perpendicular to c": 0.053}, "O": {"c": 0.062, "perpendicular to c": 0.077}}}, "ground_state": {"method": "r²SCAN+U", "program": "dft", "energy_above_hull_meV_per_atom": 0, "magnetic_order": "antiferromagnetic"}, "notes_on_the_results": {"notes": ["The optical frequencies at Γ are without the shift of the longitudinal modes, which takes none above the highest.", "The zone's boundary is listed only where a wave doubles the cell. The softest mode there has 36% of its kinetic energy on Sn, 32% on Sb, 19% on O and 14% on Fe, and moves the atoms mostly perpendicular to c.", "The forces are those of its calculated antiferromagnetic order at 0 K."]}, "run_times": {"this_property": ["r²SCAN+U single point, 352 runs (spin-polarised): from 15 s (36 atoms, 32 k-points) to 4.9 min (144 atoms, 2×2×2 k-mesh) on 16 vCPUs, summing to 6.6 h.", "PBEsol+U single point (36 atoms, 24 k-points, spin-polarised): 31 s on 4 vCPUs (AMD EPYC).", "PBEsol+U single point (36 atoms, 90 k-points, spin-polarised): 46 s on 16 vCPUs (AMD EPYC).", "PBEsol+U relaxation (36 atoms, 24 k-points, spin-polarised, 6 steps): 32 s on 16 vCPUs (AMD EPYC).", "PBEsol+U single point with band energies, 2 runs (36 atoms, 90 k-points, spin-polarised): 34 s (bands at 5 k-points) and 78 s (bands at 66 k-points) on 16 vCPUs (AMD EPYC).", "PBEsol+U DFPT permittivity and Born charges with their ground state (36 atoms, 32 k-points, further k-points of its own for the field's response, spin-polarised): 1.8 min on 16 vCPUs (AMD EPYC).", "phonopy, phonon spectrum and thermal properties from given force constants (18 atoms): 14 s on 4 vCPUs (Intel Xeon).", "phonopy, phonon density of states from given force constants (18 atoms): 5 s on 4 vCPUs (Intel Xeon).", "phonopy, phonon dispersion from given force constants (18 atoms): 2 s on 4 vCPUs (Intel Xeon).", "Together these used 106 vCPU-hours."]}}